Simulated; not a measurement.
{"formula": "FrMoF6", "space_group": "Immm", "property": "magnetic ground state among collinear orders", "method": {"name": "r²SCAN+U (U = 2.7 eV on Mo)", "program": "dft", "known_error": "On oxides and halides with a U in our tests, it told rightly whether a magnet has a net moment or is an antiferromagnet in 158 of 184, missed measured ordered moments by 0.3 μB on average, and gave an order to 10 of 11 that really have none."}, "notes": ["The moments are spins alone, and a site's is that within a sphere whose radius is about 0.4 of its atom's shortest bond. That holds only a third to three quarters of a 4d or 5d ion's spin.", "A label such as F1 counts that element's sites, in the structure's order.", "The values with spin–orbit coupling rest on a further run, with no atom moved and the spins started along c. All the others leave it out.", "Nearly all the compounds of Fr from which the hull is built are copies of like elements' compounds, so a missing competing phase is likelier than usual.", "The gap in r²SCAN+U may be too narrow, but a U on Mo or W can also open a gap in a crystal that is really a metal.", "A U can give moments to a compound with one d electron that really has none, as it does the metal SrVO₃, and VO₂, whose ions really pair.", "With a U, an order of the d orbitals can distort a crystal far more than it really does."], "caution": "Some of these results are doubtful; see the notes after them.", "structure": {"cell": {"a": 6.976, "b": 7.155, "c": 9.93}, "sites": [["Fr", "2a", 0, 0, 0], ["Mo", "2c", 0.5, 0.5, 0], ["F", "4i", 0, 0, 0.3078], ["F", "8n", 0.314, 0.3096, 0]], "relaxed_in": "r²SCAN+U (U = 2.7 eV on Mo)", "starting_structure": "a guess, made by putting other elements into another crystal's structure, with its cell estimated from like compounds, by learned potentials and a fit to DFT's volumes"}, "values": {"magnetic_order": "ferromagnetic", "kind_of_order_is_decided_in_this_method": false, "net_moment_μB_per_formula_unit": 1.0, "magnetisation_T": 0.047, "site_moments_μB": {"Mo": 0.53, "F1": 0.03}, "with_spin_orbit": {"sizes_of_spin_moments_μB": {"Mo": 0.53}, "net_spin_moment_μB_per_formula_unit": 1.0}, "without_it_on_the_same_k_points": {"sizes_of_spin_moments_μB": {"Mo": 0.53}, "net_spin_moment_μB_per_formula_unit": 1.0}}, "ground_state": {"method": "r²SCAN+U", "program": "dft", "energy_above_hull_meV_per_atom": 0}, "notes_on_the_results": {"notes": ["The lowest orders that were compared lie within 1 meV per magnetic atom of each other, so in this method the crystal would order only below about 10 K, if at all, unless other pairs of spins couple more strongly.", "The crystal's relaxation began in space group Fm-3m with 8 atoms in the primitive cell, and didn't keep that symmetry.", "The magnetic order is undecided, since the lowest states are too close to rank with confidence. One of them has opposed spins and no net moment, and the values are for another.", "This is the lowest state found from six collinear starts. With the full k-points, and relaxed only where that promised a gain, the best other state, in which the share of Mo–Mo pairs that are opposed is none at 6.98 Å, half at 7.04 Å and all at 7.15 Å, lies within 0.1 meV per Mo of it.", "The electrons with a U may settle in several states, and this is the lowest that a search found in this cell. The orbitals with a U have less symmetry than the starting structure, and the atoms were free to follow. A run that starts from free atoms' orbitals, with high parallel spins, ends instead in a metal. That lies 70 meV per atom above the lowest state that a search of the orbitals finds, with both on a starting guess that a learned potential had relaxed and DFT hadn't."]}}